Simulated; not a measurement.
{"formula": "CsI", "space_group": "Pm-3m", "property": "sound speeds, the Debye temperature, and rough estimates of the thermal conductivity", "method": {"name": "Christoffel's equation for sound, starting from the crystal as relaxed in vdW-DF3-opt2", "program": "VASP 6.6.1", "run_in": "vdW-DF3-opt2", "by_quantity": ["Debye temperature, longitudinal speed of sound, transverse speed of sound: vdW-DF3-opt2, from the elastic constants"], "in_general": "The elastic constants, from strained cells in the ground state's own method, give the speeds and the Debye temperature. Cahill's model gives the conductivity of a glass, and Slack's formula a rough one for the crystal, with no scattering calculated and the anharmonicity guessed from Poisson's ratio. In our test on 51 measured crystals, with r²SCAN's elastic constants, Slack's was typically off by a factor of 2.6, either way. The ground state's own program gives the stresses. Our own scripts fit the elastic constants to them, and apply the published formulas."}, "structure": {"cell": {"a": 4.512}, "sites": [["Cs", "1a", 0, 0, 0], ["I", "1b", 0.5, 0.5, 0.5]], "relaxed_in": "vdW-DF3-opt2", "starting_structure": "a measured one from the Crystallography Open Database"}, "values": {"longitudinal_sound_speed_of_a_polycrystal_in_km/s": 2.37, "shear_sound_speed_of_a_polycrystal_in_km/s": 1.39, "Debye_mean_of_the_sound_speeds_in_km/s": 1.54, "highest_sound_speed_in_any_direction_in_km/s": 2.37, "lowest_sound_speed_in_any_direction_in_km/s": 1.38, "acoustic_impedance_of_a_polycrystal_in_MRayl": 11.1, "Debye_temperature_from_the_elastic_constants_in_K": 128, "least_lattice_thermal_conductivity_at_300_K_by_Cahill's_model_in_W/(m_K)": 0.22, "lattice_thermal_conductivity_at_300_K_by_Slack's_formula_in_W/(m_K)": 3.2}, "notes_on_the_results": {"notes": ["Sound, from the elastic constants by VASP's vdW-DF3-opt2: in a polycrystal 2.37 km/s lengthwise and 1.39 in shear, from a bulk modulus of 14.2 GPa, a shear modulus of 9.1 GPa and a density of 4.70 g/cm³. Its acoustic impedance is 11.1 MRayl.", "The three waves' speeds in km/s are 2.37, 1.38 and 1.38 along a. Over all directions they range from 1.38 to 2.37.", "Debye temperature: 128 K, from a mean speed of 1.54 km/s, which is over the single crystal's directions and weights the slowest waves most.", "Cahill's model gives 0.22 W/(m K) at 300 K for the conductivity that its lattice would have as a glass, which is roughly the least that it could have.", "Slack's formula gives 3.2 W/(m K) at 300 K, for 2 atoms in the primitive cell and a Grüneisen parameter of 1.44, which is only guessed from Poisson's ratio, 0.24. No scattering of phonons was calculated."]}, "run_times": {"this_calculation": ["The learned potential PET-OMat, finite-difference Hessian to precondition DFT's relaxation, 2 runs (2 atoms): 1 s each on 4 vCPUs (AMD EPYC).", "VASP, vdW-DF3-opt2 relaxation in a fixed cell for the elastic constants, 2 runs (2 atoms, 256 k-points, 1 step): 19 s to 4.3 min each on 16 vCPUs (AMD EPYC).", "Together these used 74 vCPU-minutes."]}}